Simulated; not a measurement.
{"material": "amorphous SiO₂/largely crystalline HfO₂ with an oxide layer of Pm", "family": "dipole layers between amorphous silica and largely crystalline hafnia", "design": {"dopant": "Pm", "codopant": null, "share": 50}, "added_cations_1e14_per_cm2": {"Pm": 7.26}, "method": "Learned potentials made this structure. NEP89 quenched the two films, and PET-MAD relaxed them, and then, with every mass set to 25 u, melted the middle of the stack at 5000 K, held it at 3200 K for 4.5 ps, cooled it to 1400 K in 9 ps and then to 100 K, and relaxed it. r²SCAN in our DFT code at 500 eV (PAW, Γ point, dipole correction) then relaxed it for up to 12 steps, towards 0.12 eV/Å. Atoms tagged 0 stayed where the potentials put them, and those tagged 2 moved as one body. The undoped stacks' and crystalline oxides' values were calculated beforehand in our DFT code, with the same PAW files. A threshold shift is the vacuum step of a blank, which is the same stack with a layer of HfO₂, less this stack's. The learned potential is poor for open 4f shells, so it melted La in place of Pm, and only the DFT relaxation tells the two apart. There Pm is trivalent, with its 4f electrons held in the core, so their levels are left out of the gap.", "check_against_measurements": "This method missed its check: for six elements, differences between mean shifts were 0.32 V off, where 0.25 was allowed and predicting no change gives 0.44. That supports a large change's direction, and not its size. The other quantities are unchecked. No measured shift was compared for Pm.", "limits": "There is no silicon channel, gate metal or fixed charge, and the layer was put at the interface by hand. The potentials have no explicit long-range electrostatics. PET-MAD's energies favour large dipoles more than r²SCAN's do, so it probably exaggerates differences between layers. The slab's free faces can set its gap. The melt's height is fixed by an assumed volume for each oxide, which the added thickness mostly repeats.", "note": "This is one small glass. Its step scatters from glass to glass by 0.6 to 1.2 V, depending on the layer, so only the mean of many is a prediction. A state's shares are as our DFT code divides it among the atoms, and another division would give other shares.", "caution": "Some of these results are doubtful; see the notes after them.", "zero_of_the_shifts": "The blank only adds HfO₂ to HfO₂, which should shift nothing, yet its vacuum step lies 0.26 ± 0.05 V from that of the stack with no layer, for an unknown cause. So the zero of these shifts is unsure by about that much, and those from the blank were mostly more negative than the measured ones.", "threshold_shift_of_all_cells_V": {"mean": -0.532, "standard_error": 0.08, "cells": 127, "mean_from_the_stack_with_no_layer": -0.267}, "r2SCAN": {"vacuum_step_hafnia_less_silica_eV": -1.611, "slab_gap_eV": 4.262, "highest_filled_state_shares": {"Si": 0.03, "O": 0.94, "Hf": 0.0, "Pm": 0.03}, "lowest_empty_state_shares": {"Si": 0.0, "O": 0.4, "Hf": 0.6, "Pm": 0.0}, "threshold_shift_V": -0.221, "largest_force_left_eV_per_angstrom": 0.311, "dopants": {"Pm": {"effective_coordination_number": 6.12, "oxygen_bond_angstrom": 2.409, "share_of_its_oxygens_on_Si": 0.64, "share_of_its_oxygens_on_Hf": 0.52}}, "Si_O_Si_bridges": 37, "oxygens_on_one_Si": 22, "O_O_bonds": 0}, "structure_from_the_learned_potentials": {"cell_angstrom": [10.5, 10.5, 30.0], "elements": "Si O O O O Si O Si O O O O O O O O Si O O O O Si Si O Si Si Si Si O O O O O O O O O Si O O O Si Si O O O Si O Si Si Si Si O O Si O O O O O O O Si Si O O Si Si O Si O O Hf O O O Hf O O Hf O Hf Hf Hf O O O Hf Hf Hf O O O O O O O O O O O Hf O Hf Hf O O O Hf Hf O Hf O Hf O O O O O Hf Hf O O O O O Hf O O O O Hf Hf O Hf O O O O O O O Hf Hf Pm O O Pm O O O Pm Pm O Pm Pm Pm O Pm O O O O O", "tags": "11111001100110100000000001110111011111111100100110011011011010110000000121211111112121121212121212212222112111111121222221222111221221112222122211111111111111111111", "positions_angstrom": [[2.726, 0.526, 11.393], [4.871, 3.796, 13.695], [8.73, 9.525, 10.608], [2.668, 10.25, 12.812], [4.144, 0.044, 10.69], [8.188, 0.898, 7.08], [1.486, 5.811, 5.431], [4.649, 5.131, 12.818], [7.441, 0.7, 14.675], [5.612, 6.841, 7.427], [10.018, 4.666, 8.69], [8.049, 1.624, 10.802], [4.666, 2.978, 17.297], [2.063, 1.444, 8.051], [7.823, 7.124, 11.164], [3.98, 1.221, 6.102], [5.26, 0.381, 6.673], [0.76, 6.857, 7.746], [5.217, 0.581, 8.273], [10.128, 4.132, 6.184], [8.543, 2.496, 7.406], [6.962, 6.324, 8.226], [1.515, 7.2, 6.34], [6.756, 0.891, 6.268], [4.861, 9.972, 9.382], [2.234, 5.633, 11.485], [8.724, 0.49, 9.867], [4.414, 8.144, 16.312], [9.312, 0.175, 6.106], [2.686, 2.081, 11.746], [5.97, 5.912, 12.268], [1.431, 4.787, 12.612], [3.102, 7.544, 6.554], [10.364, 4.839, 15.658], [7.656, 4.165, 11.471], [4.838, 0.917, 14.522], [6.176, 9.2, 10.096], [1.381, 0.962, 17.639], [1.646, 0.034, 10.28], [10.092, 1.308, 9.517], [6.508, 5.551, 9.588], [7.057, 5.652, 11.113], [1.259, 4.335, 6.144], [4.125, 8.691, 8.689], [1.585, 5.678, 10.011], [7.865, 5.227, 7.36], [2.407, 1.551, 6.421], [6.294, 1.9, 12.527], [8.277, 2.167, 14.95], [0.943, 5.465, 8.567], [9.067, 4.085, 7.439], [7.611, 8.414, 10.129], [3.74, 4.961, 11.484], [0.387, 9.993, 7.97], [6.141, 0.671, 13.577], [3.063, 8.201, 15.384], [1.448, 0.438, 5.725], [7.77, 4.578, 18.897], [2.41, 7.129, 12.13], [7.754, 7.709, 8.659], [1.168, 2.515, 17.358], [8.077, 10.421, 8.425], [7.668, 2.627, 12.027], [9.249, 6.028, 15.675], [0.643, 8.482, 5.787], [5.111, 9.277, 6.348], [0.287, 9.986, 6.347], [4.492, 8.036, 7.232], [2.027, 2.975, 5.687], [0.948, 0.635, 8.971], [1.867, 4.512, 7.647], [8.881, 9.329, 16.914], [8.376, 9.732, 23.031], [2.704, 2.729, 20.915], [4.495, 9.725, 24.517], [7.644, 0.811, 18.757], [3.976, 9.63, 19.407], [2.437, 0.87, 18.934], [7.97, 9.748, 20.899], [3.521, 6.325, 18.871], [4.604, 6.695, 17.076], [6.567, 8.083, 20.665], [0.541, 0.97, 24.128], [1.397, 4.463, 17.006], [7.261, 0.983, 22.747], [10.47, 4.68, 18.683], [9.482, 1.912, 15.924], [5.793, 0.978, 24.141], [9.057, 6.231, 19.161], [3.133, 6.216, 23.036], [2.688, 9.755, 20.998], [1.686, 9.718, 24.555], [0.21, 2.628, 20.291], [4.496, 6.219, 24.518], [0.058, 6.188, 20.667], [1.688, 6.215, 24.555], [4.976, 4.858, 19.45], [6.941, 6.231, 24.569], [1.691, 2.716, 24.554], [1.782, 0.051, 16.422], [4.546, 4.475, 22.553], [0.544, 7.968, 24.132], [4.542, 0.973, 22.556], [0.543, 4.468, 24.131], [4.058, 2.932, 19.263], [4.87, 7.689, 19.652], [4.498, 2.727, 24.51], [7.635, 6.221, 20.95], [1.213, 0.963, 20.684], [1.133, 7.99, 20.582], [10.057, 7.325, 14.967], [6.611, 1.015, 20.51], [1.97, 6.351, 17.288], [1.148, 4.433, 20.458], [9.788, 0.982, 22.544], [4.463, 9.392, 17.392], [9.793, 7.976, 22.548], [4.546, 7.967, 22.559], [9.746, 9.731, 24.502], [5.792, 4.478, 24.143], [8.379, 6.231, 23.036], [2.601, 6.226, 20.799], [7.264, 7.979, 22.751], [6.941, 2.729, 24.563], [6.938, 9.729, 24.56], [10.306, 7.988, 18.961], [6.7, 4.359, 20.547], [7.705, 7.96, 19.059], [2.015, 0.968, 22.74], [9.747, 6.226, 24.51], [7.94, 2.701, 20.911], [8.377, 2.732, 23.032], [3.132, 9.719, 23.038], [0.144, 9.79, 20.612], [8.982, 9.619, 18.953], [2.419, 8.221, 18.979], [9.79, 4.48, 22.547], [2.019, 7.966, 22.747], [7.263, 4.485, 22.752], [2.015, 4.467, 22.741], [5.497, 2.725, 20.66], [9.749, 2.728, 24.504], [5.794, 7.975, 24.145], [3.131, 2.719, 23.033], [7.908, 8.637, 14.917], [6.287, 9.68, 13.021], [5.687, 8.378, 15.333], [5.746, 1.014, 16.814], [10.493, 0.506, 18.403], [2.59, 4.201, 15.441], [9.091, 6.472, 17.206], [2.927, 2.325, 13.932], [1.748, 6.207, 14.318], [8.575, 2.656, 13.396], [5.597, 4.804, 15.798], [0.848, 8.444, 16.846], [9.186, 2.684, 18.192], [4.187, 6.18, 13.976], [4.179, 8.542, 13.107], [7.766, 5.992, 15.048], [4.977, 0.977, 19.05], [2.528, 4.369, 18.866], [5.504, 9.806, 20.762], [7.129, 2.97, 15.813]]}, "structure_after_r2SCAN": {"cell_angstrom": [10.5, 10.5, 30.0], "elements": "Si O O O O Si O Si O O O O O O O O Si O O O O Si Si O Si Si Si Si O O O O O O O O O Si O O O Si Si O O O Si O Si Si Si Si O O Si O O O O O O O Si Si O O Si Si O Si O O Hf O O O Hf O O Hf O Hf Hf Hf O O O Hf Hf Hf O O O O O O O O O O O Hf O Hf Hf O O O Hf Hf O Hf O Hf O O O O O Hf Hf O O O O O Hf O O O O Hf Hf O Hf O O O O O O O Hf Hf Pm O O Pm O O O Pm Pm O Pm Pm Pm O Pm O O O O O", "tags": "11111001100110100000000001110111011111111100100110011011011010110000000121211111112121121212121212212222112111111121222221222111221221112222122211111111111111111111", "positions_angstrom": [[2.712, 0.746, 11.234], [4.479, 4.06, 13.563], [8.731, 9.523, 10.6], [2.498, 10.73, 12.752], [4.11, 0.034, 10.691], [8.188, 0.898, 7.08], [1.486, 5.811, 5.431], [4.523, 5.435, 12.714], [6.997, 0.936, 14.71], [5.612, 6.841, 7.427], [10.018, 4.666, 8.69], [8.034, 1.59, 10.874], [4.121, 3.312, 17.063], [2.063, 1.444, 8.051], [7.805, 7.142, 11.159], [3.98, 1.221, 6.102], [5.26, 0.381, 6.673], [0.76, 6.857, 7.746], [5.217, 0.581, 8.273], [10.128, 4.132, 6.184], [8.543, 2.496, 7.406], [6.962, 6.324, 8.226], [1.515, 7.2, 6.34], [6.756, 0.891, 6.268], [4.861, 9.972, 9.382], [2.152, 5.88, 11.451], [8.714, 0.495, 9.879], [3.795, 8.402, 16.094], [9.312, 0.175, 6.106], [2.691, 2.331, 11.28], [6.022, 5.846, 12.299], [1.576, 4.828, 12.551], [3.102, 7.544, 6.554], [9.755, 5.08, 15.16], [7.738, 4.194, 11.384], [4.436, 1.314, 14.346], [6.184, 9.229, 10.089], [0.529, 1.101, 17.365], [1.65, 0.013, 10.25], [10.086, 1.308, 9.53], [6.486, 5.573, 9.587], [7.063, 5.663, 11.1], [1.259, 4.335, 6.144], [4.125, 8.691, 8.689], [1.477, 5.796, 10.013], [7.865, 5.227, 7.36], [2.407, 1.551, 6.421], [6.115, 2.123, 12.421], [7.807, 2.425, 14.994], [0.943, 5.465, 8.567], [9.067, 4.085, 7.439], [7.607, 8.421, 10.12], [3.736, 5.514, 11.301], [0.387, 9.993, 7.97], [5.776, 0.959, 13.506], [2.49, 8.41, 15.094], [1.448, 0.438, 5.725], [6.95, 4.874, 18.55], [2.05, 7.348, 12.156], [7.754, 7.709, 8.659], [0.899, 2.637, 17.124], [8.077, 10.421, 8.425], [7.594, 2.689, 12.001], [8.677, 6.285, 15.314], [0.643, 8.482, 5.787], [5.111, 9.277, 6.348], [0.287, 9.986, 6.347], [4.492, 8.036, 7.232], [2.027, 2.975, 5.687], [0.948, 0.635, 8.971], [1.867, 4.512, 7.647], [8.236, 9.565, 16.668], [7.41, 9.962, 22.703], [1.856, 2.947, 20.548], [3.529, 9.956, 24.189], [6.764, 1.044, 18.413], [3.121, 9.863, 19.09], [1.558, 0.799, 18.656], [7.087, 9.994, 20.554], [2.709, 6.56, 18.507], [3.939, 6.935, 16.823], [5.739, 8.316, 20.289], [-0.425, 1.201, 23.8], [0.598, 4.545, 16.64], [6.294, 1.214, 22.419], [9.69, 4.822, 18.358], [8.92, 2.394, 16.117], [4.826, 1.208, 23.813], [8.295, 6.476, 18.805], [2.167, 6.447, 22.708], [1.807, 9.903, 20.692], [0.72, 9.949, 24.227], [-0.643, 2.891, 20.113], [3.529, 6.45, 24.19], [-0.777, 6.401, 20.326], [0.721, 6.446, 24.227], [4.158, 5.136, 19.169], [5.974, 6.462, 24.241], [0.724, 2.947, 24.226], [0.691, 0.065, 16.201], [3.579, 4.706, 22.225], [-0.423, 8.199, 23.804], [3.575, 1.204, 22.228], [-0.424, 4.699, 23.803], [3.255, 3.22, 18.921], [4.038, 7.919, 19.338], [3.532, 2.958, 24.182], [6.778, 6.469, 20.624], [0.34, 1.15, 20.318], [0.337, 8.214, 20.265], [9.47, 7.588, 14.628], [5.689, 1.244, 20.179], [1.239, 6.478, 16.828], [0.369, 4.666, 20.127], [8.822, 1.213, 22.216], [3.748, 9.675, 17.126], [8.826, 8.207, 22.22], [3.579, 8.198, 22.231], [8.779, 9.962, 24.174], [4.826, 4.709, 23.815], [7.412, 6.462, 22.708], [1.762, 6.464, 20.489], [6.297, 8.21, 22.423], [5.975, 2.96, 24.235], [5.972, 9.96, 24.232], [9.506, 8.262, 18.691], [5.849, 4.634, 20.204], [6.922, 8.178, 18.701], [1.048, 1.199, 22.412], [8.78, 6.457, 24.182], [7.08, 2.939, 20.524], [7.41, 2.963, 22.704], [2.165, 9.95, 22.71], [-0.722, 9.989, 20.374], [8.187, 9.876, 18.657], [1.595, 8.386, 18.611], [8.824, 4.71, 22.219], [1.052, 8.197, 22.418], [6.297, 4.716, 22.424], [1.048, 4.698, 22.413], [4.644, 2.995, 20.364], [8.782, 2.958, 24.176], [4.828, 8.206, 23.817], [2.165, 2.95, 22.705], [7.288, 8.863, 14.735], [5.884, 9.937, 12.998], [5.091, 8.726, 15.182], [5.078, 1.334, 16.597], [9.652, 0.932, 18.306], [1.996, 4.398, 15.224], [8.672, 6.717, 16.878], [2.581, 2.793, 13.474], [1.413, 6.402, 14.238], [8.356, 2.737, 13.461], [5.08, 5.044, 15.659], [0.008, 8.487, 16.61], [8.319, 2.942, 18.309], [4.01, 6.483, 13.847], [3.718, 8.859, 13.09], [7.116, 6.311, 14.903], [4.084, 1.246, 18.752], [1.74, 4.656, 18.544], [4.635, 10.033, 20.454], [6.544, 3.231, 15.658]]}, "notes_on_the_results": {"known_limit": "Where our DFT code holds a lanthanide's 4f shell in the core, it uses pslibrary's PAW files with an added f projector. That projector was set by agreement with VASP, so a repeat in VASP isn't wholly independent. "}, "run_times": ["melt and quench of 2 cells with the learned potential PET-MAD, 64 runs (164 atoms): 2,072 to 5,028 s each on 4 vCPUs (AMD EPYC, Intel Xeon).", "r²SCAN relaxation in our DFT code, 128 runs (164 atoms): 156 to 1,005 s each on 16 vCPUs (AMD EPYC, Intel Xeon).", "HSE06 single point in our DFT code, 4 runs (164 atoms): 430 to 716 s each on 16 vCPUs (AMD EPYC, Intel Xeon)."]}